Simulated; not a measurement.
{"formula": "Cu2ZrIn", "space_group": "P6_3/mmc", "property": "orbital make-up of the electronic states", "method": {"name": "r²SCAN, with Löwdin's projections of the states", "program": "our DFT code", "known_error": "In our tests on 61 crystals, our DFT code and VASP agreed within 0.05 eV on a centre and 1 point on a share nine times in ten, but another choice of orbitals often changes a share by 10 to 60% of itself, and typically moves a centre by 0.1 eV, or by 0.3 for an early metal's d and 0.7 for a metal's p."}, "notes": ["Our DFT code projects the states on free atoms' orbitals, made orthogonal by Löwdin's method, and our own script averages over energy, so counts and shares are approximate.", "A shell's centre is the mean energy of the middle 80% of its filled states, over all its element's atoms, and its marks are the means around their 10% and 90% points. Its count includes its share of the bonds, so a formally empty shell has one too.", "Energies are from the Fermi level, and states are counted down to −12 eV, or −17 for Zr 4d, In 5s and In 5p. A shell may have gaps between its marks, so its centre is a mean and needn't be a level. Weight in a distant band can pull a mark far out, and the centre too.", "Densities of states are of both spins, and are converged to about 5%, except beside narrow peaks and in dips. Those at the Fermi level are averaged over about 0.1 eV, so beside a steep edge they take in its tail.", "The rest of the states lies in shells that aren't named, such as most elements' outer s, or in no orbital, as between the atoms. Most metals' empty p shells aren't projected on, so their neighbours' counts and shares take in part of that weight.", "These states are calculated without spin–orbit coupling, which would split In 5p."], "structure": {"cell": {"a": 4.382, "c": 8.028}, "sites": [["Cu", "4f", "1/3", "2/3", 0.5969], ["Zr", "2c", "1/3", "2/3", 0.25], ["In", "2a", 0, 0, 0]], "relaxed_in": "r²SCAN", "starting_structure": "a calculated one from the Alexandria database"}, "values": {"filled_shells": {"Cu 3d": {"electrons_per_atom": 9.7, "centre_eV": -3.48, "lower_mark_eV": -4.3, "upper_mark_eV": -2.6}, "Zr 4d": {"electrons_per_atom": 3.2, "centre_eV": -2.25, "lower_mark_eV": -5.4, "upper_mark_eV": -0.4}, "In 5s": {"electrons_per_atom": 1.2, "centre_eV": -6.46, "lower_mark_eV": -8.4, "upper_mark_eV": -2.4}, "In 5p": {"electrons_per_atom": 2.7, "centre_eV": -2.93, "lower_mark_eV": -6.0, "upper_mark_eV": -0.6}}, "states_at_the_fermi_level_per_eV_per_atom": 0.35, "mean_states_per_eV_per_atom_in_ranges_from_the_fermi_level": {"−1.5 to 0 eV": 0.55, "−0.3 to 0 eV": 0.38, "0 to 0.3 eV": 0.32, "0 to 1.5 eV": 0.4}, "shares_at_the_fermi_level_percent": {"Zr 4d": 56, "In 5p": 23, "Cu 3d": 12, "In 5s": 1, "the rest": 8}, "states_at_the_fermi_level_per_eV_per_atom_of_its_element": {"Cu 3d": 0.086, "Zr 4d": 0.79, "In 5s": 0.013, "In 5p": 0.32}}, "ground_state": {"method": "r²SCAN", "program": "our DFT code", "energy_above_hull_meV_per_atom": 0, "magnetic_order": "none"}, "notes_on_the_results": {"notes": ["Within 1.5 eV of the Fermi level the density of states, per eV and atom and averaged over about 0.1 eV, is highest (0.81) at +1.35 eV. Within 1.5 eV of the Fermi level it is lowest (0.22) at +0.75 eV."]}, "run_times": {"this_property": ["Our DFT code, r²SCAN single point with density of states (8 atoms, 405 k-points, 2,312-point k-mesh for the density of states): 31 s on 4 vCPUs (AMD EPYC)."]}}